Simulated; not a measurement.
{"material": "amorphous B₀.₉Al₀.₁O₁.₅ on monolayer MoS₂", "family": "amorphous insulators on monolayer channels", "design": {"channel": "MoS2", "host": "B", "guest": "Al", "share": 0.1, "nitrogen": 0}, "what": "one periodic stack of amorphous B₀.₉Al₀.₁O₁.₅ and monolayer MoS₂, with two interfaces", "formula": "Al6Mo12B52H8O91S24", "method": "A stack is periodic, with one perfect trigonal prismatic sheet of 12 formula units between the two faces of a film of the insulator. The film was melted and quenched alone by the learned potential PET-MAD, with every mass set to 25 u, and four hydrogens on each face, which extra anions balance (two H₂O in an oxide). Restraints kept it within 21 Å, the anions apart, and each hydrogen on an anion near its face. That potential, with D3's dispersion, laid the sheet on the film and set the stack's height. Then r²SCAN+rVV10 relaxed its atoms for up to about eight steps at Γ, and r²SCAN at one other k-point lined up the sheet and the film's middle by the potentials at their atoms. The insulator's edges are medians over 6 cells of the glass alone, which PET-MAD quenched and r²SCAN relaxed. They are from PBE0 with 1/ε∞ of exact exchange, in one snapshot of PET-MAD's zero-point and 300 K vibrations. The sheet is cut from the 2H crystal, as r²SCAN+rVV10 relaxes that. Its edges are the free sheet's in HSE06, each moved as spin–orbit coupling moves r²SCAN's. The code is our DFT code, but for the crystal, the spin–orbit shifts and the glass's ε∞, which are VASP's.", "check_against_measurements": {"summary": "This method failed its check, against 20 barriers for holes by photoemission on MoS₂ and WS₂ of one or more layers. A change of insulator was 1.31 eV off (root mean square), where 0.5 was allowed and predicting no change gives 1.28. The values were 1.0 eV off, and the worst, one each of TiO₂ and ZnO, 2.5 eV. Three changes of channel on silica were 0.95 eV off, against 0.57. Six conduction edges by internal photoemission were from 0.4 eV too low to 1.4 eV too high. These figures are from before hydrogen was tethered to the anions in the melt. The channel's gap, which the barrier for electrons subtracts, is unchecked, as are the density, the permittivity and the bonds.", "properties": {}}, "caveats": ["The barriers rest on the dipoles of the film's faces, which the potential and the assumed amount of hydrogen set, and the standard errors leave that out. The potential feels no long-range field, and nothing keeps a film unpolarised. So a stack's barriers are for the film's middle, between faces whose own can differ by 2 eV. An insulator that is grown on a sheet may meet it quite differently, and its screening of the sheet's gap isn't included.", "A stack has a gap if r²SCAN gives it over 0.3 eV at its one k-point. The others are averaged in, and the mean is unsound if they are the majority.", "By our own rule, a cell is partly crystallised if its cations' strongest Bragg peak is over half a perfect crystal's. Glassy ones have 0.15 to 0.4 of it, and some lie between.", "The hybrid's gaps of these glasses can miss those of real films by about 2 eV either way. Silica's is 9.9 eV against a measured 8.9 (Afanas'ev and Stesmans, 2000).", "The quick quench leaves defects in some films, such as molecules of water, or silicon with under four anions."], "this_stack": {"electron_barrier_ev": 3.955, "hole_barrier_ev": 3.989, "r2scan_gap_at_one_k_point_ev": 2.12}, "mean_of_all_stacks": {"electron_barrier_ev": 3.479, "hole_barrier_ev": 4.465, "percent_with_a_gap": 100.0}, "partly_crystallised": false, "strongest_bragg_peak_of_the_cations": 0.14, "closest_pair_across_without_hydrogen": {"atoms": "S–B", "angstrom": 3.04}, "hydrogens_on_no_anion": 0, "oxygens_with_two_or_more_hydrogens": 2, "quench_ps": 14.7, "structure_from_learned_potential": {"lattice_angstrom": [[11.0, 0.0, 0.0], [-5.5, 9.526, 0.0], [0.0, 0.0, 27.068]], "sites_fractional": [["Mo", 0.1805, 0.6686, 0.0524], ["S", 0.8485, 0.3372, 0.9953], ["S", 0.8474, 0.3371, 0.1094], ["Mo", 0.3476, 0.0028, 0.0519], ["S", 0.0147, 0.6696, 0.9945], ["S", 0.0148, 0.6709, 0.1096], ["Mo", 0.1809, 0.1697, 0.0521], ["S", 0.8474, 0.836, 0.9942], ["S", 0.847, 0.8367, 0.1091], ["Mo", 0.3469, 0.5024, 0.0524], ["S", 0.0154, 0.1706, 0.9952], ["S", 0.0135, 0.1686, 0.1096], ["Mo", 0.5135, 0.8352, 0.0517], ["S", 0.1805, 0.5024, 0.995], ["S", 0.1813, 0.5033, 0.1101], ["Mo", 0.5142, 0.3367, 0.0521], ["S", 0.1814, 0.0034, 0.9943], ["S", 0.1814, 0.0037, 0.1092], ["Mo", 0.6805, 0.6695, 0.0517], ["S", 0.3475, 0.3364, 0.9948], ["S", 0.3472, 0.3359, 0.1096], ["Mo", 0.848, 0.0029, 0.0515], ["S", 0.5131, 0.6682, 0.9944], ["S", 0.5143, 0.6699, 0.1094], ["Mo", 0.6808, 0.1699, 0.052], ["S", 0.3455, 0.834, 0.9949], ["S", 0.3479, 0.8363, 0.1096], ["Mo", 0.8476, 0.504, 0.0522], ["S", 0.5145, 0.1707, 0.9946], ["S", 0.5141, 0.1702, 0.1095], ["Mo", 0.0142, 0.8366, 0.0518], ["S", 0.6807, 0.5029, 0.9945], ["S", 0.6804, 0.5043, 0.1093], ["Mo", 0.0151, 0.3366, 0.0527], ["S", 0.6807, 0.0034, 0.9943], ["S", 0.6818, 0.0024, 0.1086], ["O", 0.3154, 0.5606, 0.4693], ["B", 0.6325, 0.1876, 0.4838], ["O", 0.2268, 0.2797, 0.5001], ["B", 0.0531, 0.5634, 0.2764], ["O", 0.8364, 0.2931, 0.2294], ["O", 0.5301, 0.3525, 0.6266], ["O", 0.9679, 0.3602, 0.6065], ["O", 0.2174, 0.511, 0.5995], ["O", 0.6641, 0.6078, 0.2384], ["O", 0.7876, 0.6009, 0.7943], ["B", 0.0252, 0.5355, 0.8382], ["B", 0.1678, 0.0826, 0.6109], ["O", 0.95, 0.5512, 0.3084], ["B", 0.585, 0.3015, 0.7244], ["Al", 0.2101, 0.3829, 0.4562], ["O", 0.0751, 0.3418, 0.2332], ["B", 0.6824, 0.6715, 0.6913], ["B", 0.9786, 0.8475, 0.2263], ["B", 0.6163, 0.4553, 0.6566], ["O", 0.7613, 0.4613, 0.2197], ["O", 0.247, 0.081, 0.6519], ["B", 0.7888, 0.3695, 0.877], ["O", 0.9298, 0.4702, 0.8754], ["O", 0.8163, 0.1951, 0.3997], ["B", 0.6873, 0.4593, 0.3895], ["O", 0.44, 0.0559, 0.5979], ["B", 0.9405, 0.0315, 0.2677], ["O", 0.0446, 0.9382, 0.7005], ["B", 0.4807, 0.0284, 0.2472], ["O", 0.0156, 0.1298, 0.5428], ["B", 0.7994, 0.0241, 0.6482], ["O", 0.2383, 0.1676, 0.5728], ["O", 0.1477, 0.0241, 0.8478], ["B", 0.2469, 0.858, 0.7558], ["O", 0.9732, 0.7207, 0.7375], ["O", 0.5929, 0.3037, 0.7775], ["Al", 0.2213, 0.5976, 0.7794], ["B", 0.9508, 0.4215, 0.5648], ["O", 0.4091, 0.7706, 0.3463], ["O", 0.105, 0.2166, 0.7283], ["B", 0.1811, 0.9827, 0.6923], ["O", 0.7637, 0.579, 0.4158], ["B", 0.7188, 0.0775, 0.4231], ["O", 0.7171, 0.3258, 0.4682], ["O", 0.506, 0.49, 0.8221], ["O", 0.6052, 0.0609, 0.2099], ["O", 0.4043, 0.611, 0.7811], ["B", 0.9101, 0.6263, 0.7757], ["B", 0.938, 0.8103, 0.7155], ["B", 0.9322, 0.248, 0.2395], ["O", 0.2842, 0.3585, 0.7836], ["O", 0.6823, 0.395, 0.8718], ["O", 0.7513, 0.4134, 0.3577], ["Al", 0.4481, 0.1737, 0.6406], ["B", 0.7743, 0.5952, 0.2251], ["O", 0.3176, 0.3696, 0.4035], ["O", 0.1601, 0.5678, 0.8408], ["O", 0.0447, 0.3189, 0.4339], ["O", 0.5094, 0.5285, 0.4518], ["O", 0.7004, 0.9522, 0.4061], ["O", 0.2242, 0.8646, 0.405], ["B", 0.2766, 0.805, 0.5179], ["O", 0.8045, 0.7834, 0.7072], ["B", 0.1319, 0.7906, 0.4422], ["O", 0.9465, 0.181, 0.8812], ["B", 0.2026, 0.8896, 0.3576], ["Al", 0.6442, 0.4605, 0.8198], ["O", 0.2243, 0.8946, 0.8023], ["O", 0.3497, 0.4702, 0.2303], ["O", 0.545, 0.7585, 0.4576], ["O", 0.4897, 0.9276, 0.2792], ["Al", 0.5057, 0.5053, 0.2657], ["O", 0.6692, 0.938, 0.6684], ["O", 0.6722, 0.5977, 0.6494], ["O", 0.5551, 0.1685, 0.5244], ["O", 0.1446, 0.4438, 0.7453], ["O", 0.7802, 0.0997, 0.8189], ["O", 0.0263, 0.0024, 0.6113], ["O", 0.542, 0.3911, 0.39], ["B", 0.4819, 0.701, 0.3409], ["O", 0.5058, 0.18, 0.7019], ["B", 0.8663, 0.4331, 0.2245], ["O", 0.973, 0.4272, 0.3749], ["O", 0.3616, 0.9454, 0.5189], ["B", 0.5127, 0.6961, 0.7472], ["B", 0.1021, 0.0387, 0.3378], ["O", 0.2628, 0.9446, 0.7157], ["B", 0.8909, 0.4634, 0.3485], ["O", 0.7569, 0.2315, 0.8838], ["B", 0.2552, 0.0016, 0.2319], ["O", 0.8661, 0.564, 0.4913], ["B", 0.4632, 0.4314, 0.4157], ["B", 0.1615, 0.1936, 0.5369], ["B", 0.1029, 0.3934, 0.6184], ["O", 0.1802, 0.5855, 0.2876], ["O", 0.883, 0.114, 0.2526], ["O", 0.6891, 0.0747, 0.7392], ["O", 0.9028, 0.708, 0.2155], ["O", 0.9038, 0.1128, 0.679], ["Al", 0.2525, 0.479, 0.2839], ["O", 0.2916, 0.7206, 0.5521], ["B", 0.6756, 0.0857, 0.7888], ["O", 0.5601, 0.6288, 0.7182], ["O", 0.354, 0.9687, 0.219], ["B", 0.2491, 0.0199, 0.8212], ["O", 0.8212, 0.0143, 0.5987], ["O", 0.2023, 0.1489, 0.3652], ["B", 0.04, 0.2115, 0.6847], ["O", 0.5558, 0.8338, 0.7458], ["O", 0.2913, 0.1286, 0.2541], ["B", 0.1772, 0.3432, 0.7521], ["O", 0.3751, 0.1424, 0.812], ["O", 0.473, 0.3453, 0.2852], ["O", 0.9862, 0.5654, 0.7924], ["B", 0.2404, 0.2861, 0.3609], ["B", 0.7991, 0.4251, 0.5023], ["O", 0.9932, 0.7477, 0.4337], ["B", 0.1951, 0.5865, 0.5632], ["O", 0.4231, 0.9875, 0.9012], ["O", 0.066, 0.523, 0.5406], ["O", 0.1187, 0.907, 0.2209], ["B", 0.3963, 0.8632, 0.3158], ["B", 0.6102, 0.8141, 0.414], ["B", 0.4314, 0.2139, 0.2699], ["B", 0.8741, 0.6289, 0.4475], ["O", 0.5194, 0.1609, 0.269], ["B", 0.4527, 0.0528, 0.5488], ["O", 0.6329, 0.079, 0.4594], ["B", 0.9516, 0.0477, 0.5829], ["B", 0.4526, 0.6155, 0.4611], ["O", 0.0087, 0.0604, 0.3111], ["O", 0.0077, 0.5331, 0.2271], ["O", 0.1229, 0.3057, 0.6486], ["O", 0.0961, 0.9131, 0.3413], ["B", 0.3994, 0.4803, 0.7966], ["O", 0.2908, 0.8947, 0.3216], ["B", 0.944, 0.3127, 0.4045], ["O", 0.5836, 0.723, 0.3737], ["O", 0.1729, 0.7506, 0.4831], ["O", 0.8213, 0.38, 0.547], ["O", 0.2651, 0.7493, 0.7485], ["O", 0.4417, 0.5955, 0.3054], ["O", 0.9121, 0.9214, 0.238], ["B", 0.5025, 0.1669, 0.7988], ["O", 0.2046, 0.3447, 0.3255], ["B", 0.828, 0.1714, 0.8626], ["B", 0.6394, 0.9485, 0.7165], ["O", 0.6574, 0.4295, 0.7033], ["O", 0.5565, 0.0825, 0.807], ["H", 0.6844, 0.1568, 0.2173], ["H", 0.6395, 0.9978, 0.2187], ["H", 0.3047, 0.3908, 0.2085], ["H", 0.0812, 0.4246, 0.2167], ["H", 0.1704, 0.1174, 0.8574], ["H", 0.979, 0.2388, 0.9104], ["H", 0.5138, 0.0565, 0.8885], ["H", 0.3882, 0.9114, 0.8778]]}, "structure_after_r2scan": {"lattice_angstrom": [[11.0, 0.0, 0.0], [-5.5, 9.526, 0.0], [0.0, 0.0, 27.068]], "sites_fractional": [["Mo", 0.2348, 0.7226, 0.059], ["S", 0.902, 0.3898, 0.0016], ["S", 0.9013, 0.3899, 0.1167], ["Mo", 0.402, 0.0561, 0.059], ["S", 0.0686, 0.7232, 0.0012], ["S", 0.0688, 0.723, 0.1168], ["Mo", 0.2354, 0.2224, 0.0591], ["S", 0.9023, 0.8899, 0.0012], ["S", 0.9017, 0.8894, 0.1167], ["Mo", 0.4015, 0.556, 0.0593], ["S", 0.0692, 0.2236, 0.0016], ["S", 0.0687, 0.2224, 0.1169], ["Mo", 0.568, 0.889, 0.0591], ["S", 0.2348, 0.5557, 0.0015], ["S", 0.235, 0.5565, 0.1171], ["Mo", 0.5685, 0.3894, 0.0589], ["S", 0.2353, 0.056, 0.0014], ["S", 0.2356, 0.0561, 0.1168], ["Mo", 0.7349, 0.7234, 0.0588], ["S", 0.4017, 0.3894, 0.0014], ["S", 0.4021, 0.3889, 0.1168], ["Mo", 0.9021, 0.0561, 0.0591], ["S", 0.5675, 0.7224, 0.0013], ["S", 0.5684, 0.7228, 0.117], ["Mo", 0.735, 0.2231, 0.0593], ["S", 0.4016, 0.8893, 0.0013], ["S", 0.4012, 0.8887, 0.1165], ["Mo", 0.9021, 0.557, 0.059], ["S", 0.5693, 0.2232, 0.0015], ["S", 0.5681, 0.223, 0.1169], ["Mo", 0.0687, 0.8896, 0.0591], ["S", 0.7352, 0.5565, 0.0011], ["S", 0.7346, 0.5568, 0.1159], ["Mo", 0.0686, 0.3897, 0.0594], ["S", 0.7348, 0.0565, 0.0017], ["S", 0.7357, 0.0558, 0.1167], ["O", 0.3195, 0.6122, 0.4579], ["B", 0.6847, 0.1788, 0.4907], ["O", 0.2274, 0.3438, 0.5039], ["B", 0.0439, 0.5657, 0.274], ["O", 0.81, 0.2698, 0.2365], ["O", 0.5037, 0.3115, 0.6135], ["O", 0.9717, 0.361, 0.6298], ["O", 0.2173, 0.4891, 0.61], ["O", 0.6347, 0.5828, 0.2378], ["O", 0.7867, 0.5601, 0.7769], ["B", 0.0163, 0.5115, 0.8215], ["B", 0.1538, 0.0807, 0.5949], ["O", 0.9582, 0.5846, 0.3063], ["B", 0.5467, 0.2685, 0.7144], ["Al", 0.2107, 0.4308, 0.4542], ["O", 0.0488, 0.3225, 0.2405], ["B", 0.654, 0.6413, 0.676], ["B", 0.949, 0.827, 0.233], ["B", 0.5759, 0.4182, 0.6443], ["O", 0.7372, 0.4396, 0.2252], ["O", 0.2267, 0.0504, 0.6316], ["B", 0.7786, 0.35, 0.8667], ["O", 0.9136, 0.4524, 0.856], ["O", 0.8298, 0.2315, 0.3885], ["B", 0.6808, 0.4822, 0.396], ["O", 0.4284, 0.014, 0.5904], ["B", 0.9165, 0.0111, 0.2786], ["O", 0.0214, 0.8864, 0.675], ["B", 0.4479, 0.0033, 0.2553], ["O", 0.0147, 0.1851, 0.5446], ["B", 0.7959, 0.0206, 0.6471], ["O", 0.2283, 0.184, 0.5621], ["O", 0.123, 0.9521, 0.8336], ["B", 0.229, 0.8164, 0.7282], ["O", 0.953, 0.6682, 0.7123], ["O", 0.5637, 0.2719, 0.7669], ["Al", 0.2054, 0.5703, 0.7648], ["B", 0.9452, 0.4159, 0.5884], ["O", 0.3726, 0.7345, 0.3496], ["O", 0.1063, 0.1796, 0.7296], ["B", 0.1583, 0.9359, 0.6664], ["O", 0.7308, 0.5301, 0.4416], ["B", 0.7504, 0.1056, 0.4115], ["O", 0.7731, 0.3217, 0.4872], ["O", 0.5198, 0.4944, 0.8085], ["O", 0.5726, 0.0376, 0.2167], ["O", 0.3948, 0.5946, 0.7703], ["B", 0.9039, 0.5854, 0.7544], ["B", 0.9166, 0.7603, 0.6931], ["B", 0.9065, 0.2261, 0.2477], ["O", 0.2893, 0.3439, 0.7801], ["O", 0.6644, 0.3626, 0.8585], ["O", 0.7616, 0.4927, 0.3565], ["Al", 0.4285, 0.1351, 0.6294], ["B", 0.7489, 0.5737, 0.2279], ["O", 0.3073, 0.3853, 0.4051], ["O", 0.1517, 0.5485, 0.8272], ["O", 0.0447, 0.3575, 0.4319], ["O", 0.5094, 0.5748, 0.4402], ["O", 0.7215, 0.9866, 0.3856], ["O", 0.2005, 0.84, 0.4171], ["B", 0.2833, 0.7755, 0.5213], ["O", 0.7847, 0.7406, 0.6904], ["B", 0.1121, 0.7628, 0.4545], ["O", 0.8728, 0.0876, 0.8932], ["B", 0.181, 0.8734, 0.3703], ["Al", 0.6385, 0.4373, 0.8058], ["O", 0.1926, 0.8543, 0.7717], ["O", 0.3217, 0.4411, 0.2325], ["O", 0.5483, 0.804, 0.4369], ["O", 0.4565, 0.9025, 0.2869], ["Al", 0.4798, 0.4811, 0.267], ["O", 0.6624, 0.94, 0.665], ["O", 0.6301, 0.5587, 0.635], ["O", 0.5914, 0.1315, 0.528], ["O", 0.1393, 0.4073, 0.7366], ["O", 0.7791, 0.1031, 0.8183], ["O", 0.0118, 0.0059, 0.5942], ["O", 0.5366, 0.417, 0.3888], ["B", 0.4658, 0.6917, 0.3357], ["O", 0.4772, 0.1449, 0.692], ["B", 0.841, 0.4095, 0.2288], ["O", 0.9651, 0.4776, 0.3811], ["O", 0.3987, 0.9032, 0.5125], ["B", 0.5015, 0.6856, 0.7368], ["B", 0.0888, 0.0355, 0.3486], ["O", 0.2416, 0.8925, 0.6853], ["B", 0.8952, 0.5174, 0.3496], ["O", 0.7625, 0.2278, 0.8879], ["B", 0.2239, 0.9811, 0.2382], ["O", 0.8538, 0.5535, 0.5141], ["B", 0.455, 0.4581, 0.4123], ["B", 0.1585, 0.2399, 0.5352], ["B", 0.1039, 0.3753, 0.6313], ["O", 0.1693, 0.5808, 0.2835], ["O", 0.8607, 0.0936, 0.2618], ["O", 0.6857, 0.0676, 0.7383], ["O", 0.8773, 0.6889, 0.2195], ["O", 0.9015, 0.0726, 0.6814], ["Al", 0.227, 0.4612, 0.2842], ["O", 0.2923, 0.6902, 0.5571], ["B", 0.6725, 0.0805, 0.788], ["O", 0.5393, 0.6214, 0.7027], ["O", 0.3205, 0.9433, 0.2274], ["B", 0.221, 0.9663, 0.8006], ["O", 0.8192, 0.0428, 0.5973], ["O", 0.1907, 0.1536, 0.3729], ["B", 0.0373, 0.1725, 0.6866], ["O", 0.5523, 0.8247, 0.7417], ["O", 0.2612, 0.1069, 0.2616], ["B", 0.1777, 0.3134, 0.7489], ["O", 0.3455, 0.0921, 0.7952], ["O", 0.446, 0.3246, 0.2905], ["O", 0.9901, 0.536, 0.7718], ["B", 0.2221, 0.2885, 0.3658], ["B", 0.8087, 0.417, 0.5249], ["O", 0.97, 0.7055, 0.4454], ["B", 0.1912, 0.5656, 0.5753], ["O", 0.4143, 0.0772, 0.9022], ["O", 0.0551, 0.51, 0.5594], ["O", 0.0886, 0.8934, 0.2241], ["B", 0.3622, 0.8357, 0.3234], ["B", 0.6229, 0.8504, 0.3943], ["B", 0.4019, 0.1915, 0.2769], ["B", 0.8543, 0.5975, 0.4668], ["O", 0.4881, 0.1361, 0.2771], ["B", 0.4734, 0.0128, 0.5442], ["O", 0.6914, 0.0907, 0.4569], ["B", 0.9463, 0.0778, 0.5775], ["B", 0.4549, 0.6648, 0.4464], ["O", 0.9918, 0.0481, 0.3208], ["O", 0.9824, 0.5087, 0.2281], ["O", 0.1176, 0.2673, 0.6498], ["O", 0.0828, 0.9114, 0.3574], ["B", 0.4023, 0.4734, 0.7874], ["O", 0.2622, 0.8726, 0.3326], ["B", 0.9461, 0.3551, 0.4022], ["O", 0.5967, 0.7559, 0.3554], ["O", 0.1586, 0.7382, 0.4977], ["O", 0.8138, 0.3776, 0.5732], ["O", 0.2564, 0.7119, 0.7261], ["O", 0.4193, 0.5754, 0.3057], ["O", 0.8821, 0.8939, 0.2517], ["B", 0.481, 0.1353, 0.7896], ["O", 0.1765, 0.338, 0.3304], ["B", 0.8047, 0.1411, 0.8674], ["B", 0.6344, 0.9433, 0.7141], ["O", 0.604, 0.3973, 0.6938], ["O", 0.5496, 0.07, 0.8057], ["H", 0.654, 0.1316, 0.2248], ["H", 0.605, 0.9712, 0.2219], ["H", 0.2749, 0.3601, 0.2114], ["H", 0.049, 0.4016, 0.2227], ["H", 0.1501, 0.0368, 0.8519], ["H", 0.8901, 0.1202, 0.9269], ["H", 0.5041, 0.157, 0.8932], ["H", 0.4251, 0.9965, 0.8966]]}, "definitions": "The barrier for holes is the channel's valence edge less the insulator's, and that for electrons is the insulator's conduction edge less the channel's. By our own rule, the glass's valence edge passes over one filled level for every 20 anions, which in oxides usually puts it 0.2 to 0.7 eV under the highest, and with nitrogen can put it further. Its conduction edge passes over up to as many empty levels that are spread over fewer than ten atoms.", "run_times": ["r²SCAN and HSE06 on the channel in our DFT code, 2 runs (3 to 12 atoms): 8 to 30 s each on 16 vCPUs (AMD EPYC, Intel Xeon).", "melt, quench and vibrations of the glass with PET-MAD, 6 runs (130 atoms): 1,109 to 1,446 s each on 4 vCPUs (Intel Xeon).", "r²SCAN relaxation of the glass in our DFT code, 6 runs (130 atoms): 233 to 2,054 s each on 16 vCPUs (AMD EPYC, Intel Xeon).", "levels of the glass in our DFT code, once with HSE06 and twice with dielectric-dependent PBE0, 6 runs (130 atoms): 219 to 491 s each on 16 vCPUs (AMD EPYC, Intel Xeon).", "melt and quench of the film with PET-MAD, 16 runs (157 atoms): 1,131 to 3,409 s each on 4 vCPUs (AMD EPYC, Intel Xeon).", "relaxation of the sheet on the film with PET-MAD and D3, 16 runs (193 atoms): 556 to 1,298 s each on 4 vCPUs (AMD EPYC).", "r²SCAN+rVV10 relaxation of the stack in our DFT code, 16 runs (193 atoms): 62 to 158 s each on 16 vCPUs (AMD EPYC, Intel Xeon)."]}